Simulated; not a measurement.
{"formula": "LiYF4", "space_group": "I4_1/a", "property": "relaxed structure and formation energy", "method": {"name": "r²SCAN", "program": "dft", "known_error": "On oxides and halides in our tests, it missed measured formation enthalpies by 0.07 eV per atom and volumes by 1% on average. Its competing phases and elements may have used any of our builds. Put on one zero, their energies agreed within 0.13 meV per atom in nine of ten, but about one magnetic run in fifty ended in another state."}, "notes": ["A learned potential took the relaxation's first steps, and DFT finished it. No distortion of lower symmetry was looked for, except any that an order of spins or orbitals brings, so the crystal may be unstable against one.", "The hull is built from a list of measured and predicted phases of these elements, in the same method. Most of those were relaxed by a learned potential and then loosely by DFT, which in a few left the potential's cell as it was.", "In our tests the cohesive energies of 22 transition metals missed by 0.4 eV per atom on average, and a compound carries its elements' errors in proportion.", "The formation energy is relative to bcc Li, hcp Y (ferromagnetic in r²SCAN, unlike the real metal; the moments lower that metal by about 40 meV per Y atom) and F₂ molecules.", "The gap of a halide in r²SCAN is typically 25 to 35% too narrow, by our tests."], "structure": {"origin_choice": 2, "cell": {"a": 5.158, "c": 10.73}, "sites": [["Li", "4a", 0, 0.25, 0.125], ["Y", "4b", 0, 0.25, 0.625], ["F", "16f", 0.1638, 0.0305, 0.794]], "relaxed_in": "r²SCAN", "before_relaxation": {"source": "a measured one from the Crystallography Open Database", "space_group": "I4_1/a", "origin_choice": 2, "cell": {"a": 5.164, "c": 10.741}, "sites": [["Li", "4a", 0, 0.25, 0.125], ["Y", "4b", 0, 0.25, 0.625], ["F", "16f", 0.1645, 0.0317, 0.7937]]}}, "values": {"formation_energy_eV_per_atom": -4.058, "energy_above_hull_meV_per_atom": 0, "cohesive_energy_eV_per_atom": 5.59, "band_gap_eV": 8.92, "gap_is_direct": false, "least_direct_gap_eV": 8.96, "density_g_per_cm3": 4.0, "volume_Å3_per_atom": 11.89, "magnetic_order": "none", "dimensions_of_bonding": 3, "is_polar": false, "nearest_neighbours_Å": {"Li–F": 1.89, "Y–F": 2.25}, "neighbours": {"Li": "4 F at 1.89 Å [LiF₄ tetrahedron, angles 102 to 125°]", "Y": "8 F (4 at 2.25 and 4 at 2.30 Å) [YF₈ triangular dodecahedron]", "F": "1 Li at 1.89 Å and 2 Y at 2.25 and 2.30 Å"}, "shortest_distances_of_other_pairs_Å": {"Li–Y": 3.65, "Li–Li": 3.72, "Y–Y": 3.72}, "lowest_mixture_of_other_formulas": [{"formula": "YF3", "space_group": "Pnma", "share_of_atoms": 0.667, "formation_energy_eV_per_atom": -4.486, "structure_is_from": "the Materials Project"}, {"formula": "LiF", "space_group": "Fm-3m", "share_of_atoms": 0.333, "formation_energy_eV_per_atom": -3.171, "structure_is_from": "the Materials Project"}], "energy_above_that_mixture_meV_per_atom": -10}, "measured": ["Measured at an unlisted temperature: a = 5.164 Å and c = 10.741 Å (Garcia and Ryan, Acta Crystallographica C, 1993; COD 2001129). The relaxed volume is 0.3% smaller. In the measured cell, the relaxed fractional coordinates put every atom within 0.01 Å of its measured place.", "The measured bulk modulus is 81 GPa, from the elastic constants (assessed by Minisini et al., arXiv:cond-mat/0505300, 2005).", "The measured isotropic Poisson's ratio is 0.31, by Voigt's average, from the elastic constants (assessed by Minisini et al., arXiv:cond-mat/0505300, 2005).", "The measured pressure of the first change of structure is 11 GPa, to the monoclinic fergusonite type (C2/c), by x-ray diffraction, on a powder (quoted by Errandonea et al., arXiv:cond-mat/0306193, 2003).", "The measured melting point is 1103 K, by differential thermal analysis (quoted by dos Santos et al., arXiv:1106.2964, 2011).", "The measured heat of fusion is 10.59 kJ per mole of atoms, by differential scanning calorimetry (dos Santos et al., arXiv:1106.2964, 2011).", "The measured Stokes shift of dilute Ce³⁺ in this crystal is 0.19 eV (assessed by Dorenbos, Journal of Materials Chemistry C, 2023).", "The measured elastic constants are C₁₁ = 121 GPa, C₁₂ = 60.9 GPa, C₁₃ = 52.6 GPa, C₃₃ = 156 GPa, C₄₄ = 40.6 GPa and C₆₆ = 17.7 GPa (quoted by Minisini et al., arXiv:cond-mat/0505300, 2005).", "Measured: band gap 10.0 eV (scheelite).", "Measured: band gap 10.5 eV.", "Measured: density 3.98 g/cm³ (scheelite).", "Measured: density 3.95 g/cm³ (scheelite, single crystal).", "Measured: density 3.99 g/cm³ (scheelite, 300 K).", "Measured: optical gap 10.7 eV (single crystal, reflection spectra).", "Measured: optical gap 10.5 eV (host band transition energy).", "Measured: volume 11.93 Å³/atom (diffraction)."], "notes_on_the_results": {"notes": ["Through its 4 F, Li shares corners with 8 Y. Through its 8 F, Y shares edges with 4 Y, and corners with 8 Li.", "Learned potentials relaxed some other structures of this formula and put them higher, and DFT didn't calculate them, so one may still be lower. The nearest is in space group P2/c, and is estimated to lie about 20 meV per atom higher.", "The relaxed crystal is itself among the listed phases, one from the Materials Project, and the Materials Project or the COD lists a sample in its space group.", "No moments survive from a start with parallel spins.", "The band gap is indirect, from the zone-boundary point k = (0, 0, 1) to Γ. The least direct gap lies at Γ. Here k is in the reciprocal axes of the conventional cell."]}, "run_times": {"relaxation_and_ground_state": ["r²SCAN single point, 2 runs (12 atoms): 7 s (75 k-points, spin-polarised) and 10 s (245 k-points) on 4 vCPUs (AMD EPYC).", "r²SCAN relaxation (12 atoms, 75 k-points, 5 steps): 6 s on 4 vCPUs (AMD EPYC).", "r²SCAN single point with band energies, 2 runs (12 atoms, 75 k-points): 5 s (bands at 6 k-points) and 11 s (bands at 81 k-points) on 4 vCPUs (AMD EPYC).", "Together these used 2.6 vCPU-minutes."]}}